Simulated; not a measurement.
{"formula": "CaMgGe", "space_group": "P4/nmm", "property": "spin–orbit splittings at the band edges", "method": {"name": "r²SCAN with spin–orbit coupling", "program": "dft", "known_error": "In our tests on 11 semiconductors with no atom heavier than tellurium, r²SCAN's split-off energies were typically 5% under the measured ones (in Carrier and Wei, arXiv:cond-mat/0403409), while its gaps are usually too narrow, and its spin splittings have had only one test against measurement (Sakano et al., arXiv:1205.3005)."}, "notes": ["The bands, and so the gap, were made self-consistent with spin–orbit coupling, with no atom moved.", "The crystal has an inversion, which with time reversal keeps every level twofold, so no band's spins are split."], "caution": "The crystal's structure or ground state is in some doubt; see the notes after the results.", "structure": {"origin_choice": 2, "cell": {"a": 4.4, "c": 7.309}, "sites": [["Ca", "2c", 0.25, 0.25, 0.346], ["Mg", "2a", 0.75, 0.25, 0], ["Ge", "2c", 0.25, 0.25, 0.7668]], "relaxed_in": "r²SCAN", "starting_structure": "a calculated one from the Alexandria database"}, "values": {"r²SCAN_gap_without_the_coupling_eV": 0.36, "r²SCAN_gap_with_the_coupling_eV": 0.3, "valence_top_at": "Z", "conduction_bottom_at": "Γ", "valence_spin_splitting_meV": 0, "valence_spin_splitting_coefficient_α_eV_Å": 0, "conduction_spin_splitting_meV": 0, "conduction_spin_splitting_coefficient_α_eV_Å": 0}, "ground_state": {"method": "r²SCAN", "program": "dft", "energy_above_hull_meV_per_atom": 23, "magnetic_order": "none"}, "notes_on_the_results": {"notes": ["Without the coupling, neither edge is a threefold level that lies clear of the other bands, so no split-off energy is given.", "The remaining notes are on the crystal's structure and ground state.", "The crystal lies 23 meV per atom above another structure of this formula, one from the Materials Project in space group Pnma.", "In r²SCAN, a gap as narrow as this crystal's is often half the real one, or less."]}, "run_times": {"this_property": ["r²SCAN+SOC single point with band energies (6 atoms, 100 k-points, with a search for the band edges over many further k-points): 7 s on 16 vCPUs (AMD EPYC)."]}}